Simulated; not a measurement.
{"formula": "AgCuTiSe3", "space_group": "P2_1/m", "property": "relaxed structure and formation energy", "method": {"name": "r²SCAN", "program": "dft", "known_error": "On compounds other than oxides and halides in our tests, it missed measured formation enthalpies by 0.06 eV per atom and volumes by 1.6% on average. Its competing phases and elements may have used any of our builds. Put on one zero, their energies agreed within 0.13 meV per atom in nine of ten, but about one magnetic run in fifty ended in another state."}, "notes": ["The hull is built from a list of measured and predicted phases of these elements, in the same method. Most of those were relaxed by a learned potential and then loosely by DFT, which in a few left the potential's cell as it was.", "In our tests the cohesive energies of 22 transition metals missed by 0.4 eV per atom on average, and a compound carries its elements' errors in proportion.", "A label such as Se1 counts that element's sites, in the structure's order.", "Our list of phases has no other structure of this formula, so none was compared.", "r²SCAN puts Cu's and Ag's filled d levels too high, so such a compound's gap is typically 0.6 to 1.1 eV too narrow, and can close."], "caution": "Some of these results are doubtful; see the notes after them.", "values": {"formation_energy_eV_per_atom": -0.693, "energy_above_hull_meV_per_atom": 46, "cohesive_energy_eV_per_atom": 3.86, "band_gap_eV": 0.25, "gap_is_direct": false, "least_direct_gap_eV": 0.26, "density_g_per_cm3": 5.98, "volume_Å3_per_atom": 21.11, "magnetic_order": "none", "dimensions_of_bonding": 3, "is_polar": false, "nearest_neighbours_Å": {"Cu–Se": 2.34, "Ti–Se": 2.51, "Ag–Se": 2.76}, "neighbours": {"Ag": "5 Se (2 at 2.76, 2 at 2.85 and 1 at 3.02 Å) and 2 Ag at 3.05 Å", "Cu": "4 Se (1 at 2.34 and 3 at 2.47 Å), 2 Cu at 2.64 Å and 2 Ti at 2.95 Å [CuSe₄ tetrahedron, angles 96 to 115°]", "Ti": "6 Se at 2.51 to 2.69 Å and 2 Cu at 2.95 Å [TiSe₆ octahedron, angles 79 to 103°]", "Se1": "3 Cu at 2.47 Å, 1 Ti at 2.55 Å and 3 Ag (2 at 2.85 and 1 at 3.02 Å)", "Se2": "1 Cu at 2.34 Å and 2 Ti at 2.51 Å", "Se3": "3 Ti (2 at 2.68 and 1 at 2.69 Å) and 2 Ag at 2.76 Å"}, "shortest_distances_of_other_pairs_Å": {"Ag–Ti": 3.41, "Ti–Ti": 3.68, "Ag–Cu": 3.81}, "lowest_mixture_of_other_formulas": [{"formula": "Cu3TiSe4", "space_group": "P-43m", "share_of_atoms": 0.444, "formation_energy_eV_per_atom": -0.641, "structure_is_from": "OQMD"}, {"formula": "TiSe2", "space_group": "P-3m1", "share_of_atoms": 0.333, "formation_energy_eV_per_atom": -1.297, "structure_is_from": "the Materials Project"}, {"formula": "Ag2Se", "space_group": "P2_12_12_1", "share_of_atoms": 0.167, "formation_energy_eV_per_atom": -0.132, "structure_is_from": "the Materials Project"}, {"formula": "Ag", "share_of_atoms": 0.056}], "energy_above_that_mixture_meV_per_atom": 46}, "structure": {"cell": {"a": 8.539, "b": 3.679, "c": 8.394, "beta": 106.17}, "sites": [["Ag", "2e", 0.1318, 0.25, 0.103], ["Cu", "2e", 0.8938, 0.25, 0.4258], ["Ti", "2e", 0.3316, 0.25, 0.8034], ["Se", "2e", 0.0215, 0.25, 0.7283], ["Se", "2e", 0.6104, 0.25, 0.3755], ["Se", "2e", 0.6528, 0.25, 0.9609]], "relaxed_in": "r²SCAN", "before_relaxation": {"source": "a calculated one from the Alexandria database", "space_group": "P2_1/m", "cell": {"a": 8.43, "b": 3.683, "c": 8.709, "beta": 106.41}, "sites": [["Ag", "2e", 0.1317, 0.25, 0.0974], ["Cu", "2e", 0.8901, 0.25, 0.425], ["Ti", "2e", 0.3285, 0.25, 0.8008], ["Se", "2e", 0.0145, 0.25, 0.7219], ["Se", "2e", 0.5984, 0.25, 0.3651], ["Se", "2e", 0.6545, 0.25, 0.9699]]}}, "notes_on_the_results": {"notes": ["DFT reaches this structure both by itself and after a learned potential has taken the relaxation's first steps. No distortion of lower symmetry was looked for, except any that an order of spins or orbitals brings, so the crystal may be unstable against one.", "With a gap as narrow as this crystal's, r²SCAN can put the wrong valley lowest, as it does in Ge.", "Through its 5 Se, Ag shares a face with 1 Ti, edges with 4 Ag and 1 Cu, and corners with 7 Cu and 6 Ti. Through its 4 Se, Cu shares edges with 1 Ag, 2 Cu and 2 Ti, and corners with 7 Ag, 2 Cu (Cu–Se–Cu 96°) and 1 Ti. Through its 6 Se, Ti shares a face with 1 Ag, edges with 2 Cu and 4 Ti, and corners with 6 Ag and 1 Cu.", "The formation energy is relative to fcc Ag, fcc Cu, ω-Ti (lower in r²SCAN than its usual form) and trigonal Se.", "No moments survive from a start with parallel spins.", "The band gap is indirect, from the zone-boundary point k = (0.5, 0, −0.5) to a point near k = (0.23, 0, 0.29). At their nearest, the two edges' k-points lie 0.30 Å⁻¹ apart. The least direct gap lies at the zone-boundary point k = (0.5, 0, −0.5). Here k is in the reciprocal axes of the conventional cell."]}, "run_times": {"relaxation_and_ground_state": ["The learned potential PET-MAD, first guess at the structure, which DFT may not use (12 atoms): 14 s on 4 vCPUs (AMD EPYC).", "r²SCAN single point, 6 runs (12 atoms): from 9 s (48 k-points, light settings) to 31 s (192 k-points) on 4 vCPUs (AMD EPYC), summing to 2.0 min.", "r²SCAN single point (12 atoms, 192 k-points): 12 s on 16 vCPUs (AMD EPYC).", "r²SCAN relaxation (12 atoms, 72 k-points, 8 steps): 13 s on 16 vCPUs (AMD EPYC).", "r²SCAN relaxation (12 atoms, 36 k-points, 5 steps): 18 s on 4 vCPUs (AMD EPYC).", "r²SCAN single point with band energies (12 atoms, 90 k-points, bands at 163 k-points): 12 s on 16 vCPUs (AMD EPYC).", "r²SCAN single point with band energies, 2 runs (12 atoms, 90 k-points): 20 s (bands at 10 k-points) and 23 s (bands at 25 k-points) on 4 vCPUs (AMD EPYC).", "Together these used 23 vCPU-minutes."]}}